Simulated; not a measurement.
{"subject": "2H-MoS₂ with P on 1% of the S sites (3.7×10²⁰ cm⁻³)", "series": ["Dopants on 1% of the S sites of 2H-MoS₂ (3.7×10²⁰ cm⁻³)", "P on S in 2H-MoS₂"], "host": {"name": "2H-MoS₂", "space_group": "P6_3/mmc", "conventional_vectors_ang": {"a": [3.173, 0.0, 0.0], "b": [-1.587, 2.748, 0.0], "c": [0.0, 0.0, 12.436]}, "about": "Its lattice was relaxed beforehand in our DFT code, with r²SCAN+rVV10. It's the bulk layered crystal, and not a monolayer. Where the cell has several layers, only one holds a dopant.", "conduction_edge_at": "0.53 of the way from Γ to K", "valence_edge_at": "Γ"}, "cell": {"about": "One neutral dopant in a periodic cell with the undoped lattice, so the dopants form an ordered array, all of them substitutional, with no pairs, clusters or compensating defects. It doesn't show whether so much can be dissolved, or how much of it would be active in a real sample. In particular, one neutral dopant can't form a negative DX centre by taking another's electron.", "formula": "Mo50S99P", "nearest_dopants_apart_ang": 12.4, "vectors_ang": [[0.0, 0.0, -12.436], [7.933, -13.74, 0.0], [-7.933, -13.74, 0.0]]}, "structure": {"method": "r²SCAN+rVV10 in VASP 6.6.1 (our patched build), on a k-mesh of 3×3×3, through Γ, with our own optimiser. PBEsol first relaxed 6 starts with no symmetry in a cell of 72 atoms: the dopant on its site, with its neighbours moved out or in, with a bond broken in either of two ways, and shaken. r²SCAN+rVV10 then relaxed the lowest few there, each with the symmetry that it nearly had, and the best once more with no symmetry and a bond stretched. The lowest, and up to three others that might be lower at this concentration, were then relaxed in this cell. A form with less symmetry is taken only if it's lower by about 0.03 eV. In r²SCAN+rVV10, a dopant whose valence differs from the replaced atom's began with a moment, and unless one is given lost it, or was lower without it. A hybrid's own relaxation, which wasn't run, might trap a carrier that this leaves free.", "site": "S site, beside 3 Mo", "point_group": "3m", "keeps_the_site's_symmetry": true, "dopant's_move_ang": 0.05, "bonds_ang": ["Mo 2.432", "Mo 2.432", "Mo 2.432"], "the_replaced_atom's_bonds_ang": ["Mo 2.405", "Mo 2.405", "Mo 2.405"], "atoms_near_the_dopant_ang": ["P 0.000 0.000 0.000", "Mo 0.000 1.827 1.606", "Mo -1.582 -0.914 1.606", "Mo 1.582 -0.914 1.606", "S 0.000 0.000 3.161", "S -1.583 -2.745 0.047", "S 1.585 2.743 0.047", "S 1.583 -2.745 0.047", "S 3.169 0.001 0.047", "S -1.585 2.743 0.047", "S -3.169 0.001 0.047", "S 0.000 1.830 -3.045", "S -1.585 -0.915 -3.045", "S 1.585 -0.915 -3.045", "Mo 0.000 -3.673 1.599", "Mo 3.181 1.836 1.599", "Mo -3.181 1.836 1.599"]}, "lattice_strain": {"method": "r²SCAN+rVV10 in VASP 6.6.1 (our patched build): the doped cell's stress, less the undoped cell's and corrected for the plane waves' cutoff and the forces left on its atoms, over the host's stiffness. This is the strain that would free the cell, to first order, averaged over the dopant's orientations. It includes the free carriers' own effect. The bands below are at the undoped lattice, and the gap's further change is the undoped host's under this strain, in r²SCAN+rVV10.", "known_error": "Against measured lattices, for 17 dopants in Si, Ge, diamond, GaAs, GaSb and two oxides, the median error in the strain over the dopants' density was 0.25 Å³, or 9%, with every sign right, which passed our check. In those oxides, Nb's in SrTiO₃ was 1% too large, and Sn's in In₂O₃ 37% too small. It has no layered host.", "mean_linear_strain_percent": -0.096, "by_axis_percent": {"across c": 0.092, "along c": -0.474}, "linear_strain_over_the_dopants'_density_ang3": -2.61, "gap's_further_change_eV": -0.027}, "bands": {"method": "Each method is a self-consistent run in VASP 6.6.1 (our patched build) on the structure above, with a Gaussian smearing of 0.08 eV and no spin–orbit coupling. Our own script unfolds its orbitals by projecting them on the host's Bloch states. A doped cell's band edge is where most of the weight of the host's edge state has gone, so the dopant's own states may lie in the gap beyond it. Where the dopant splits degenerate states, an edge or valley is the mean of those that fold onto one k-point of the cell. Changes are from the same cell with no dopant, and an edge's own shift is against the mean potential at the cores of the host's atoms beyond the dopant's neighbours. A share on an atom is that of the weight within all the atoms' spheres. Carriers count as free where over half of their orbital (or 35%, if that gives a whole number of them) lies on the host's few states nearest the edge, or nearly all on its nearest dozen, and the edge itself holds some. Two filled orbitals that share one such state evenly count as one. The plane waves reach 330 eV, with the PAW files Mo_sv, P_GW and S_GW. The undoped host's Fermi surface for that many carriers comes from fine k-meshes of its primitive cell, in the same method, at 0 K, and gives the rigid bands' values. The unfolded band's shift and slope at one pair of k-points then give the values with the dopant, and those with the same carriers in a uniform background in its place. Those points lie away from the array's Bragg planes, on HSE06's surface for the nearest of 0.5, 1, 2 or 3 carriers in the cell. An ordered array also slows an orbital just by mixing in the host's states that it folds nearby, as a random alloy wouldn't. So the slope is divided by that which the same mixture of up to 14 of the nearest would have in the rigid bands. The Fermi level and the edges keep the array's repulsion between those states, except among nearly level ones, whose mean is taken. The optical mass is ne²/ε₀ωp², with ωp unscreened, so a measured plasma edge lies lower by about √ε∞. It has no enhancement by phonons. None of these functionals has the carriers' dynamical screening, which narrows a real doped crystal's gap, and only the hybrid has part of their exchange. The array folds host states near the valence edge onto each other, and the dopant's self-consistent potential mixes them. The scattering potential is the root-mean-square matrix element between those that first become nearly level, about 0.31 eV from the edge and 0.46 Å⁻¹ apart, times the cell's volume. Where a second band is nearly level at the same wavevector, the mean includes the element with it too, which may be zero by symmetry. In the Born approximation the rate of scattering between them goes as its square. It isn't a mobility, and says nothing of scattering between other states. It's left out where the dopant mixes them strongly with further levels.", "known_error": "The masses missed our check against measured plasma energies: for 10 pairs of host and dopant, HSE06's median error was 32%, and the meta-GGAs' 19 to 34%. In HSE06, Mo in In₂O₃ got no mass, and counts as a miss. P in Ge was within 1%, Sn in In₂O₃ about 10% too light, C in GaAs 45% too heavy, and Nb in SrTiO₃ 65% too light. Two labs' masses for Al in ZnO themselves differ by a factor of 1.8. The rise of the absorption edge, or of the Fermi level over the valence edge, missed our check: for 10 donors in oxides and GaN, HSE06's was always above the measured one, by a median of 0.24 eV, or 82%, and the meta-GGAs' by 0.23 to 0.29 eV. It had the right order in 39 of the 41 pairs of one lab's samples that differ by over 0.05 eV. The gap's narrowing by carriers missed our check: for Si in β-Ga₂O₃ and Zn in GaAs, HSE06 gave only about 12% of that inferred from measurements, and the meta-GGAs about 5%. In our tests on F in ZnO and Al in Si, a cutoff of 620 eV with finer grids moved the meta-GGAs' change of gap, Fermi level and mass by at most 1%. For Al in 54 atoms of Si, a finer k-mesh moved HSE06's by 3%, 1% and under 1%. The array's shape matters. For 147 dopants in two shapes of cell, scaled to one concentration, r²SCAN's change of gap differed by a median of 0.012 eV (28% of it), and for one in ten by over 0.04 eV, or more than its own size. Between two shapes of cell, for 120 donors and acceptors in r²SCAN, the dopant's effect on the Fermi level differed by a median of 0.006 eV (2% of its depth), and for one in ten by over 0.04 eV (9%). Its effect on the mass differed by under 4% of the mass for nine in ten. ", "r²SCAN, a meta-GGA": {"k_mesh": "3×3×3, through Γ", "spin": "It was run without spin.", "outcome": "Each dopant gives 1 free hole to the host's valence band, or 3.7×10²⁰ cm⁻³.", "undoped_gap_eV": 1.03, "gap_change_eV": -0.037, "conduction_edge": {"shift_eV": 0.013, "weight_kept_percent": 99, "on_the_dopant_percent": 0.1}, "valence_edge": {"shift_eV": 0.049, "weight_kept_percent": 96, "on_the_dopant_percent": 2.0}, "next_valleys": [{"band": "conduction", "at": "K", "from_the_edge_when_undoped_eV": 0.064, "change_eV": -0.002}], "free_holes": {"with_the_dopant": {"fermi_level_below_the_valence_edge_eV": 0.217, "fermi_level_below_the_conduction_edge_eV": 1.21, "optical_mass_in_electron_masses": 0.816, "unscreened_plasma_energy_eV": 0.79}, "undoped_in_a_uniform_background": {"gap_change_eV": 0.004, "fermi_level_below_the_valence_edge_eV": 0.24, "optical_mass_in_electron_masses": 0.778, "unscreened_plasma_energy_eV": 0.809}, "undoped_with_rigid_bands": {"fermi_level_below_the_valence_edge_eV": 0.241, "optical_mass_in_electron_masses": 0.776, "optical_mass_by_axis": {"across c": 0.733, "along c": 0.879}, "unscreened_plasma_energy_eV": 0.809, "states_at_the_fermi_level_per_eV_cm3": 2.3e+21}, "rigid_bands'_change_with_spin_orbit_coupling": {"fermi_level's_depth_eV": 0.0, "optical_mass_percent": 0}}, "band_at_the_fermi_surface": {"slope_over_the_undoped_band's": 0.95, "with_only_the_seven_nearest_put_down_to_the_array": 0.94, "with_the_array's_own_slowing": 0.8, "weight_kept_percent": 83, "on_the_dopant_percent": 4.2, "mostly_in_its_shell": "p", "on_the_replaced_atom_when_undoped_percent": 0.3}, "scattering_potential_for_holes_eV_ang3": 130.0}, "TASK, a meta-GGA made for band gaps": {"k_mesh": "3×3×3, through Γ", "spin": "It was run without spin.", "outcome": "Each dopant gives 1 free hole to the host's valence band, or 3.7×10²⁰ cm⁻³.", "undoped_gap_eV": 1.226, "gap_change_eV": -0.044, "conduction_edge": {"shift_eV": 0.011, "weight_kept_percent": 98, "on_the_dopant_percent": 0.1}, "valence_edge": {"shift_eV": 0.055, "weight_kept_percent": 96, "on_the_dopant_percent": 2.1}, "next_valleys": [{"band": "conduction", "at": "K", "from_the_edge_when_undoped_eV": -0.072, "change_eV": 0.001}], "free_holes": {"with_the_dopant": {"fermi_level_below_the_valence_edge_eV": 0.226, "fermi_level_below_the_conduction_edge_eV": 1.407, "optical_mass_in_electron_masses": 0.779, "unscreened_plasma_energy_eV": 0.808}, "undoped_in_a_uniform_background": {"gap_change_eV": 0.003, "fermi_level_below_the_valence_edge_eV": 0.252, "optical_mass_in_electron_masses": 0.744, "unscreened_plasma_energy_eV": 0.827}, "undoped_with_rigid_bands": {"fermi_level_below_the_valence_edge_eV": 0.252, "optical_mass_in_electron_masses": 0.743, "optical_mass_by_axis": {"across c": 0.702, "along c": 0.842}, "unscreened_plasma_energy_eV": 0.827, "states_at_the_fermi_level_per_eV_cm3": 2.2e+21}}, "band_at_the_fermi_surface": {"slope_over_the_undoped_band's": 0.95, "with_only_the_seven_nearest_put_down_to_the_array": 0.94, "with_the_array's_own_slowing": 0.79, "weight_kept_percent": 82, "on_the_dopant_percent": 4.4, "mostly_in_its_shell": "p", "on_the_replaced_atom_when_undoped_percent": 0.3}, "scattering_potential_for_holes_eV_ang3": 140.0, "notes": ["In this method the undoped conduction band has another state 0.07 eV further into the gap than the edge that is followed, and so a narrower gap than is given."]}, "LAK, a meta-GGA made for gaps and bonding": {"k_mesh": "3×3×3, through Γ", "spin": "It was run without spin.", "outcome": "Each dopant gives 1 free hole to the host's valence band, or 3.7×10²⁰ cm⁻³.", "undoped_gap_eV": 1.08, "gap_change_eV": -0.038, "conduction_edge": {"shift_eV": 0.013, "weight_kept_percent": 99, "on_the_dopant_percent": 0.1}, "valence_edge": {"shift_eV": 0.051, "weight_kept_percent": 96, "on_the_dopant_percent": 1.9}, "next_valleys": [{"band": "conduction", "at": "K", "from_the_edge_when_undoped_eV": 0.038, "change_eV": -0.001}], "free_holes": {"with_the_dopant": {"fermi_level_below_the_valence_edge_eV": 0.22, "fermi_level_below_the_conduction_edge_eV": 1.262, "optical_mass_in_electron_masses": 0.804, "unscreened_plasma_energy_eV": 0.795}, "undoped_in_a_uniform_background": {"gap_change_eV": 0.002, "fermi_level_below_the_valence_edge_eV": 0.243, "optical_mass_in_electron_masses": 0.773, "unscreened_plasma_energy_eV": 0.811}, "undoped_with_rigid_bands": {"fermi_level_below_the_valence_edge_eV": 0.243, "optical_mass_in_electron_masses": 0.772, "optical_mass_by_axis": {"across c": 0.735, "along c": 0.859}, "unscreened_plasma_energy_eV": 0.812, "states_at_the_fermi_level_per_eV_cm3": 2.3e+21}}, "band_at_the_fermi_surface": {"slope_over_the_undoped_band's": 0.96, "with_only_the_seven_nearest_put_down_to_the_array": 0.95, "with_the_array's_own_slowing": 0.82, "weight_kept_percent": 84, "on_the_dopant_percent": 3.8, "mostly_in_its_shell": "p", "on_the_replaced_atom_when_undoped_percent": 0.3}, "scattering_potential_for_holes_eV_ang3": 130.0}, "no_result": {"HSE06": "It wasn't run in this cell."}, "agreement": "The methods agree on the number of free carriers. At the undoped lattice the gap narrows in r²SCAN, TASK and LAK. Against the rigid bands', the optical mass changes by no more than 8% in r²SCAN, TASK and LAK."}, "run_times": ["PBEsol relaxation of a doped cell in VASP, 6 runs (72 atoms): 472 to 1,297 s each on 8 vCPUs (AMD EPYC, Intel Xeon).", "r²SCAN+rVV10 relaxation of a doped cell in VASP, 3 runs (72 to 150 atoms): 1,249 to 4,018 s each on 32 vCPUs (AMD EPYC, Intel Xeon).", "r²SCAN bands of the doped cell in VASP (150 atoms): 2,870 s on 32 vCPUs (AMD EPYC).", "r²SCAN bands of the undoped cell in VASP (150 atoms): 2,522 s on 32 vCPUs (AMD EPYC).", "r²SCAN bands of the undoped cell with carriers in a uniform background in VASP (150 atoms): 1,957 s on 32 vCPUs (AMD EPYC).", "TASK bands of the doped cell in VASP (150 atoms): 2,358 s on 32 vCPUs (AMD EPYC).", "TASK bands of the undoped cell in VASP (150 atoms): 1,918 s on 32 vCPUs (Intel Xeon).", "TASK bands of the undoped cell with carriers in a uniform background in VASP (150 atoms): 2,152 s on 32 vCPUs (AMD EPYC).", "LAK bands of the doped cell in VASP (150 atoms): 3,791 s on 32 vCPUs (AMD EPYC).", "LAK bands of the undoped cell in VASP (150 atoms): 2,314 s on 32 vCPUs (Intel Xeon).", "LAK bands of the undoped cell with carriers in a uniform background in VASP (150 atoms): 1,443 s on 32 vCPUs (AMD EPYC).", "r²SCAN+rVV10 stress of the doped cell in VASP (150 atoms): 4,125 s on 32 vCPUs (AMD EPYC).", "r²SCAN+rVV10 stress of the undoped cell in VASP (150 atoms): 3,238 s on 32 vCPUs (AMD EPYC)."]}